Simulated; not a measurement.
{"formula": "AuSBr", "space_group": "P2_1/c", "property": "band gap", "method": {"name": "HSE06, without phonons or spin–orbit coupling, but for the values that name the coupling", "program": "dft", "known_error": "In our tests on 150 semiconductors to which it gave 1 to 4 eV, HSE06 missed the measured gap by 0.3 eV on average, and was up to about 1 eV too narrow in ionic ones."}, "notes": ["HSE06's band edges were sought on its k-mesh, at points where the ground state's bands lie at or near their edges, and where its own levels pointed to a narrower gap. So a place that symmetry doesn't fix is usually taken from those bands, and is only rough.", "The change that spin–orbit coupling makes to the gap is from HSE06 made self-consistent with it.", "Coordinates of k are in the reciprocal axes of the conventional cell."], "caution": "The crystal's structure or ground state is in some doubt; see the notes after the results.", "structure": {"cell": {"a": 6.588, "b": 7.248, "c": 6.504, "beta": 107.22}, "sites": [["Au", "4e", 0.0323, 0.1254, 0.278], ["S", "4e", 0.1657, 0.6453, 0.9727], ["Br", "4e", 0.3242, 0.0892, 0.1117]], "relaxed_in": "r²SCAN+rVV10", "starting_structure": "a calculated one from the Alexandria database"}, "values": {"band_gap_eV": 1.87, "gap_type": "indirect", "valence_top_at": "near k = (0.06, 0, −0.06)", "conduction_bottom_at": "near k = (0, 0.42, 0)", "least_direct_gap_eV": 1.97, "least_direct_gap_at": "near k = (0.36, 0.42, −0.03)", "band_gap_with_spin_orbit_eV": 1.87, "least_direct_gap_with_spin_orbit_eV": 1.95}, "ground_state": {"method": "r²SCAN+rVV10", "program": "dft", "energy_above_hull_meV_per_atom": 18, "band_gap_eV": 1.23, "band_gap_with_spin_orbit_eV": 1.22, "magnetic_order": "none"}, "notes_on_the_results": {"notes": ["The remaining notes are on the crystal's structure and ground state.", "The crystal lies 18 meV per atom above another structure of this formula, one from our own calculations in space group R-3."]}, "run_times": {"this_property": ["HSE06 single point with band energies, 2 runs (12 atoms): 14 s (20 k-points, bands at 4 k-points) and 30 s (48 k-points, bands at 10 k-points) on 16 vCPUs.", "HSE06+SOC single point with band energies (12 atoms, 20 k-points, bands at 4 k-points): 2.2 min on 16 vCPUs (Intel Xeon).", "Together these used 46 vCPU-minutes."]}}